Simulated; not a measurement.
{"formula": "SbTeI", "space_group": "C2/m", "property": "the band gap in LAK, TASK, mTASK or HLE17, semilocal stand-ins for a hybrid", "method": {"name": "a meta-GGA made for gaps, starting from the crystal as relaxed in r²SCAN+rVV10", "program": "VASP 6.6.1", "settings": {"functional": "LAK"}, "run_in": "LAK", "in_general": "Each meta-GGA is self-consistent on the ground state's structure and magnetic order, without spin–orbit coupling. In our tests against measured gaps, mean errors for s–p semiconductors and wide-gap insulators were: TASK +0.1 and −0.5 eV, mTASK +0.4 and +0.5, LAK −0.2 and −2.4, HLE17 −0.3 and −1.7, and r²SCAN −0.6 and −2.5. All were low for oxides with empty d shells, and TASK averaged −0.7 in oxides and fluorides. VASP gives the levels, and our own scripts find the band edges. Any check in GPAW calls Libxc through a wrapper of our own for LAK and HLE17, and makes some of its PAW files afresh.", "caveats": ["It is sometimes given in P-1, a subgroup of this structure's C2/m."]}, "structure": {"cell": {"a": 13.865, "b": 4.25, "c": 9.355, "beta": 129.02}, "sites": [["Sb", "4i", 0.1322, 0, 0.2553], ["Te", "4i", 0.1761, 0, 0.5955], ["I", "4i", 0.4193, 0, 0.1359]], "relaxed_in": "r²SCAN+rVV10", "starting_structure": "a measured one from the Crystallography Open Database"}, "values": {"band_gap_in_LAK_in_eV": 1.0, "excess_of_the_least_direct_gap_over_the_band_gap_in_LAK_in_eV": 0.41}, "notes_on_the_results": {"notes": ["Band gap in LAK, by VASP, on the structure that r²SCAN+rVV10 gave: 1.00 eV, indirect, from a point near k = (0.01, 0.14, 0) to a point near k = (0.28, 0, −0.62). The least direct gap is 1.40 eV, at a point near k = (0.37, 0, 0.33). Here k is in the reciprocal axes of the conventional cell.", "Band gap in r²SCAN+rVV10 itself, by our DFT code in the ground state: 0.92 eV, indirect, from a point near k = (0, 0.15, 0) to a point near k = (0.27, 0, 0.38)."]}, "run_times": {"this_calculation": ["VASP, LAK ground state and band-edge search (6 atoms, 81 k-points): 2.6 min on 16 vCPUs (AMD EPYC)."]}}